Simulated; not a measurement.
{"formula": "ZrSe2", "space_group": "P-3m1", "property": "the gap and the moments in a hybrid functional", "method": {"name": "a hybrid functional, starting from the crystal as relaxed in r²SCAN+rVV10", "program": "dft", "settings": {"hybrid": "r2SCANh"}, "run_in": "r²SCANh", "as_run": ["The DFT code calculated the crystal as relaxed in r²SCAN+rVV10, with no atom moved, in r²SCANh, which has 10% exact exchange at every range, with the rest of exchange and correlation from r²SCAN."], "in_general": "Bands and any moments are made self-consistent in the hybrid from the ground state's magnetic order, with atoms held and without spin–orbit coupling. The less a crystal screens, the more exact exchange it needs. In our tests against 125 nonmagnetic solids' measured gaps, HSE06 was mostly nearer where PBE0 gave under 5 eV, which averaged 0.5 too wide. PBE0 was nearer above. Beyond 6.5 eV both fell short. The DFT code gives the levels and the moments, and our own scripts find the band edges among them."}, "notes": ["The DFT code calculated the crystal as relaxed in r²SCAN+rVV10, with no atom moved, in r²SCANh, which has 10% exact exchange at every range, with the rest of exchange and correlation from r²SCAN."], "values": {"band_gap_by_r²SCANh_in_eV": 1.09}, "structure": {"cell": {"a": 3.788, "c": 6.183}, "sites": [["Zr", "1a", 0, 0, 0], ["Se", "2d", "1/3", "2/3", 0.2537]], "relaxed_in": "r²SCAN+rVV10", "starting_structure": "a calculated one from the Materials Project"}, "notes_on_the_results": {"notes": ["Band gap (r²SCANh): 1.09 eV, indirect, from Γ to L. The least direct gap is 1.87 eV, at Γ. r²SCAN+rVV10's own gap is 0.59 eV, and its least direct gap is 1.34 eV."]}, "run_times": {"this_calculation": ["r²SCANh single point (3 atoms, 240 k-points): 8 s on 16 vCPUs (AMD EPYC).", "r²SCANh single point with band energies (3 atoms, 240 k-points, bands at 4 k-points): 14 s on 16 vCPUs (AMD EPYC).", "Together these used 5.9 vCPU-minutes."]}}